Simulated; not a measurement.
{"formula": "Ag2Cd3Cl8", "space_group": "C2/m", "property": "relaxed structure and formation energy", "method": {"name": "r²SCAN+rVV10", "program": "dft"}, "notes": ["A learned potential took the relaxation's first steps, and DFT finished it. No distortion of lower symmetry was looked for, except any that an order of spins or orbitals brings, so the crystal may be unstable against one.", "The hull is built from a list of measured and predicted phases of these elements, in the same method. Most of those were relaxed by a learned potential and then loosely by DFT, which in a few left the potential's cell as it was.", "In our tests the cohesive energies of 22 transition metals missed by 0.4 eV per atom on average, and a compound carries its elements' errors in proportion.", "A label such as Cd1 counts that element's sites, in the structure's order.", "The formation energy is relative to fcc Ag, hcp Cd and Cl₂ molecules.", "Our list of phases has no other structure of this formula, so none was compared.", "r²SCAN+rVV10 puts Cu's and Ag's filled d levels too high, so such a compound's gap is typically 1 to 2 eV too narrow, and can close."], "structure": {"cell": {"a": 12.588, "b": 7.905, "c": 6.826, "beta": 112.28}, "sites": [["Ag", "4i", 0.3727, 0, 0.9148], ["Cd", "2a", 0, 0, 0], ["Cd", "4h", 0, 0.2515, 0.5], ["Cl", "4i", 0.1251, 0, 0.7531], ["Cl", "4i", 0.3709, 0, 0.2818], ["Cl", "8j", 0.1214, 0.2263, 0.2675]], "relaxed_in": "r²SCAN+rVV10", "before_relaxation": {"source": "a calculated one from the Alexandria database", "space_group": "C2/m", "cell": {"a": 13.259, "b": 7.967, "c": 6.95, "beta": 111.78}, "sites": [["Ag", "4i", 0.3713, 0, 0.9173], ["Cd", "2a", 0, 0, 0], ["Cd", "4h", 0, 0.2508, 0.5], ["Cl", "4i", 0.1189, 0, 0.7503], ["Cl", "4i", 0.3754, 0, 0.2844], ["Cl", "8j", 0.117, 0.2285, 0.2639]]}}, "values": {"formation_energy_eV_per_atom": -1.181, "energy_above_hull_meV_per_atom": 16, "cohesive_energy_eV_per_atom": 2.78, "band_gap_eV": 2.87, "gap_is_direct": false, "least_direct_gap_eV": 2.92, "density_g_per_cm3": 4.42, "volume_Å3_per_atom": 24.17, "magnetic_order": "none", "dimensions_of_bonding": 3, "is_polar": false, "nearest_neighbours_Å": {"Ag–Cl": 2.51, "Cd–Cl": 2.59}, "neighbours": {"Ag": "4 Cl (3 at 2.51 and 1 at 2.88 Å) and 1 Ag at 2.97 Å [AgCl₄, with angles of 88, 92, 119 and 120°]", "Cd1": "6 Cl (4 at 2.60 and 2 at 2.71 Å) [CdCl₆ octahedron, angles 84 to 96°]", "Cd2": "6 Cl (2 at 2.59, 2 at 2.62 and 2 at 2.71 Å) [CdCl₆ octahedron, angles 83 to 96°]", "Cl1": "3 Cd at 2.71 Å and 1 Ag at 2.88 Å", "Cl2": "1 Ag at 2.51 Å and 2 Cd at 2.62 Å", "Cl3": "1 Ag at 2.51 Å and 2 Cd at 2.59 and 2.60 Å"}, "shortest_distances_of_other_pairs_Å": {"Cd–Cd": 3.93}, "lowest_mixture_of_other_formulas": [{"formula": "CdCl2", "space_group": "R-3m", "share_of_atoms": 0.692, "formation_energy_eV_per_atom": -1.429, "structure_is_from": "the Materials Project"}, {"formula": "AgCl", "space_group": "Fm-3m", "share_of_atoms": 0.308, "formation_energy_eV_per_atom": -0.673, "structure_is_from": "the Materials Project"}], "energy_above_that_mixture_meV_per_atom": 16}, "notes_on_the_results": {"notes": ["Through its 4 Cl, Ag shares corners with 9 Cd. Through its 6 Cl, each Cd shares edges with 4 Cd, and corners with 6 Ag.", "The relaxed crystal is itself among the listed phases, one from Alexandria.", "No moments survive from a start with parallel spins.", "The band gap is indirect, from a point near k = (0.22, 0.33, −0.13) to Γ. The least direct gap lies at Γ. Here k is in the reciprocal axes of the conventional cell."], "on_the_method": {"known_error": "On compounds with a large volume per atom in our tests, it missed measured formation enthalpies by 0.06 eV per atom and volumes by 1.7% on average. Its competing phases and elements may have used any of our builds. Put on one zero, their energies agreed within 0.13 meV per atom in nine of ten, but about one magnetic run in fifty ended in another state."}}, "run_times": {"relaxation_and_ground_state": ["The learned potential PET-MAD, first guess at the structure, which DFT may not use (13 atoms): 10 s on 4 vCPUs (Intel Xeon).", "r²SCAN+rVV10 single point, 2 runs (13 atoms): 13 s (144 k-points) and 22 s (30 k-points, spin-polarised) on 4 vCPUs (Intel Xeon 6975P-C).", "r²SCAN+rVV10 relaxation (13 atoms, 30 k-points, 7 steps): 43 s on 4 vCPUs (AMD EPYC 7R32).", "r²SCAN+rVV10 single point with band energies, 2 runs (13 atoms, 30 k-points): 25 s (bands at 41 k-points) and 37 s (bands at 76 k-points) on 4 vCPUs (Intel Xeon).", "Together these used 10 vCPU-minutes."]}}